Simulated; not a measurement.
{"formula": "BiAlO3", "space_group": "R3m", "property": "Pockels effect", "method": {"name": "r²SCAN perturbation theory for χ⁽²⁾, the Raman tensors, the Born charges and the vibrations at Γ, in a clamped cell at 0 K and at low optical frequency", "program": "The DFT code, with our own scripts for combining those by Veithen, Gonze and Ghosez's formula", "known_error": "In our tests on ten bulk crystals with gaps over 1.5 eV in r²SCAN, a main entry was typically 16% from the measured one and 0.6 to 1.3 times it, but three or four times off against films of AlN and GaN, and other entries were rougher."}, "notes": ["r is in Voigt's notation, with x along a and z along c. Symmetry gives the entries that aren't listed, and all change sign in the inverted crystal.", "Each largest value is over all polarisations of the light and directions of the field. The field's sense, which isn't given, is the one that makes r positive, and its parts' signs follow that.", "A field E changes the refractive index n by −n³rE/2.", "A direction in square brackets is a lattice vector's.", "Where a cation has a lone pair, as Pb, Bi and Sn can, r²SCAN can greatly overstate the polar distortion, as it did in PbTiO₃ and Sn₂P₂S₆.", "The tests that give the known error had no compound of Bi.", "The values leave out spin–orbit coupling.", "The remaining notes are on the crystal's structure and ground state.", "A measured crystal that otherwise matches it is reported with a distortion to a lower symmetry, which the calculated one lacks.", "The measured crystal that matches it was made under high pressure, and may be only metastable at normal pressure.", "With spin–orbit coupling a gap in r²SCAN is usually too narrow, so it needn't be nearer the real one than the gap without."], "caution": "The crystal's structure or ground state is in some doubt; see the notes after the results.", "values": {"largest_r_pm_per_V": 21.9, "largest_n3r_pm_per_V": 266, "largest_n3r_over_the_permittivity_along_the_field_pm_per_V": 9.02, "of_the_largest_r": {"light_polarised": "at θ = 51° from z and φ = 30° from x", "field": "at θ = 67° from z and φ = 30° from x", "electrons_part_pm_per_V": 2.39, "ions_part_pm_per_V": 19.5, "clamped_permittivity_along_the_field": 41.6, "vibrations_that_give_most": [{"frequency_cm-1": 127, "part_pm_per_V": 16.0, "kinetic_energy": "61% on O, 25% on Bi and 14% on Al"}, {"frequency_cm-1": 239, "part_pm_per_V": 2.1, "kinetic_energy": "47% on O, 27% on Al and 26% on Bi"}]}, "of_the_largest_n3r": {"light_polarised": "along [1 −1 −1]", "field": "at θ = 67° from z and φ = 150° from x", "refractive_index": 2.301, "r_pm_per_V": 21.8, "electrons_part_pm_per_V": 2.43, "ions_part_pm_per_V": 19.4, "vibrations_that_give_most": [{"frequency_cm-1": 127, "part_pm_per_V": 15.8, "kinetic_energy": "61% on O, 25% on Bi and 14% on Al"}, {"frequency_cm-1": 239, "part_pm_per_V": 2.14, "kinetic_energy": "47% on O, 27% on Al and 26% on Bi"}]}, "of_the_largest_n3r_over_the_permittivity": {"light_polarised": "at θ = 57° from z and φ = 30° from x", "field": "at θ = 22° from z and φ = 30° from x", "refractive_index": 2.305, "r_pm_per_V": 15.4, "electrons_part_pm_per_V": 1.85, "ions_part_pm_per_V": 13.6, "clamped_permittivity_along_the_field": 21.0, "vibrations_that_give_most": [{"frequency_cm-1": 127, "part_pm_per_V": 6.36, "kinetic_energy": "61% on O, 25% on Bi and 14% on Al"}, {"frequency_cm-1": 239, "part_pm_per_V": 5.06, "kinetic_energy": "47% on O, 27% on Al and 26% on Bi"}]}, "r_pm_per_V": {"r51": 16.7, "r13": 9.22, "r33": 7.3, "r22": -6.41}, "electrons_parts_pm_per_V": {"r51": 1.63, "r13": 1.53, "r33": 0.06, "r22": -1.0}, "ions_parts_pm_per_V": {"r51": 15.0, "r13": 7.69, "r33": 7.23, "r22": -5.42}, "refractive_indices_for_light_polarised": {"across c": 2.328, "along c": 2.253}}, "structure": {"cell": {"a": 5.375, "c": 6.728}, "sites": [["Bi", "3a", 0, 0, 0], ["Al", "3a", 0, 0, 0.4416], ["O", "9b", 0.161, 0.839, 0.2483]], "relaxed_in": "r²SCAN", "starting_structure": "a calculated one from the Open Quantum Materials Database"}, "ground_state": {"method": "r²SCAN", "program": "dft", "energy_above_hull_meV_per_atom": 57, "magnetic_order": "none"}, "notes_on_the_results": {"notes": ["The electrons' response keeps r²SCAN's own gap, which is about 3.2 eV on its k-mesh, though a mesh can miss the band edges. The cell is clamped, as above its acoustic resonances, so the part that a piezoelectric strain adds is left out.", "The remaining notes are on the crystal's structure and ground state.", "The crystal's relaxation began in space group Cm with 5 atoms in the primitive cell, and ended within 0.03 Å of the higher symmetry of space group R3m.", "Another structure of this formula, one built by analogy with a form of BiGaO₃, in space group Pcca, lies 10 meV per atom below the crystal.", "Without spin–orbit coupling, a wide gap in r²SCAN of an oxide of Bi is typically within about 10% of the measured edge of absorption."]}, "run_times": {"this_property": ["r²SCAN DFPT Raman tensors and χ⁽²⁾ with their ground state (5 atoms, 4×4×4 k-mesh, 7×7×7 k-mesh for the density and further k-points of its own for the field's response): 30 s on 16 vCPUs (AMD EPYC).", "r²SCAN DFPT Γ-point phonons, permittivity and Born charges with their ground state (5 atoms, 144 k-points, further k-points of its own for the field's response): 16 s on 16 vCPUs (AMD EPYC).", "Together these used 12 vCPU-minutes."]}}